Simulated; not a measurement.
{"property": "energy of a planar fault", "host": "Al", "host_structure": "fcc", "fault": "intrinsic stacking fault on (1 1 1)", "condition": "+3% of normal strain", "series": ["The intrinsic stacking fault on (1 1 1) in fcc Al, by normal strain"], "definition": "The energy is the excess over the perfect crystal, for each unit of the fault's area. The strain lies along the normal, with the plane's lattice held. Every functional's energy is at r²SCAN's constant normal stress, and counts the work done against that, which is most of the strain's effect, so their agreement on it says little.", "method": "r²SCAN, with plane waves and PAW, in a periodic cell of 11 atoms with no vacuum, and one fault in its 26 Å. The stacking defines the structure, so none was searched for. The atoms and the cell relaxed along the normal, keeping the threefold symmetry. The plane waves faded out smoothly about a cutoff of 300 eV, with Gaussian smearing of 0.2 eV, and energies are taken to zero width. It was relaxed on 22×22×3 k-points, and its energy is on 39×39×5. The DFT code's search for lower electronic states ran on each final structure, and included magnetic ones. PBEsol, RPBE and LDA repeated it as single points on r²SCAN's structures, at 300, 300 and 300 eV. The structures were scaled by 1.005 for PBEsol, 1.018 for RPBE and 0.997 for LDA, which brings the pure host to that functional's own volume. There is no spin–orbit coupling, and no vibration or temperature. Neighbours are listed out to 3.45 Å, or to 1.22 times the nearest one's distance if that is more.", "known_errors": "Against measured intrinsic faults in eight fcc metals, three of them from compilations, the median error was 7% (11 mJ/m²) in r²SCAN, 9% in PBEsol and 21% in RPBE. Other stackings weren't checked, nor any hcp metal but Co. Cells half as long again moved 14 faults' energies by 1.2 mJ/m² (0.5%) on average, and at most by 9 (2.5%). A metal's expansion is an estimate, corrected by the finer mesh's stress and a guessed stiffness, and can differ by 0.05 Å from its relaxed structure's. The effect of strain or of carriers hasn't been checked against measurements.", "fault_energy_mJ_per_m2": {"r2SCAN": 136, "PBEsol": 104, "RPBE": 94.8, "LDA": 109}, "agreement": "The methods agree on the sign. They span 41.2, or 37% of their mean size.", "at_the_fault_r2SCAN": {"energy_for_each_cell_of_the_plane_meV": 58.5, "area_of_that_cell_ang2": 6.91, "on_the_coarser_mesh_mJ_per_m2": 133, "expansion_along_the_normal_ang": 0.06, "layers_by_cubic_or_hexagonal_stacking": "ccccchhcccc", "nearest_inequivalent_atoms": [{"element": "Al", "height_ang": -3.6, "stacking": "cubic", "neighbours_ang": "6 Al at 2.825, 3 Al at 2.876, 3 Al at 2.896", "bader_charge_e": 0.02}, {"element": "Al", "height_ang": -1.21, "stacking": "hexagonal", "neighbours_ang": "6 Al at 2.825, 3 Al at 2.896, 3 Al at 2.914", "bader_charge_e": -0.01}]}, "perfect_crystal_r2SCAN": {"space_group": "Fm-3m (225)", "unstrained_cell_to_which_the_indices_refer": {"a_ang": 3.995, "b_ang": 3.995, "c_ang": 3.995, "alpha": 90.0, "beta": 90.0, "gamma": 90.0}, "bulk_modulus_at_fixed_shape_and_sites_GPa": 92, "stress_xx_yy_zz_GPa_tension_positive": [1.6, 1.6, 4.0], "atoms": [{"element": "Al", "neighbours_ang": "6 Al at 2.825, 6 Al at 2.882", "bader_charge_e": 0.0}]}, "structure_r2SCAN": {"space_group": "P-3m1 (164)", "cell_ang": [[2.825, 0.0, 0.0], [1.412, 2.446, 0.0], [0.0, 0.0, 26.197]], "atoms_ang": ["Al 0.000 0.000 -0.029", "Al 2.825 1.631 2.348", "Al 1.412 0.815 4.722", "Al 0.000 0.000 7.099", "Al 2.825 1.631 9.468", "Al 1.412 0.815 11.862", "Al 2.825 1.631 14.277", "Al 1.412 0.815 16.670", "Al 0.000 0.000 19.039", "Al 2.825 1.631 21.416", "Al 1.412 0.815 23.791"]}, "run_times": ["r²SCAN relaxation of the perfect crystal, in the DFT code (1 atoms): 9 s on 8 vCPUs (AMD EPYC).", "r²SCAN relaxation of a fault, with single points of it and of the perfect crystal, in the DFT code (11 atoms): 56 s on 16 vCPUs (AMD EPYC).", "PBEsol search for the perfect crystal's volume, in the DFT code (1 atoms): 4 s on 8 vCPUs (AMD EPYC).", "PBEsol single points on r²SCAN's structures, in the DFT code (11 atoms): 26 s on 16 vCPUs (AMD EPYC).", "RPBE search for the perfect crystal's volume, in the DFT code (1 atoms): 5 s on 8 vCPUs (AMD EPYC).", "RPBE single points on r²SCAN's structures, in the DFT code (11 atoms): 29 s on 16 vCPUs (AMD EPYC).", "LDA search for the perfect crystal's volume, in the DFT code (1 atoms): 4 s on 8 vCPUs (AMD EPYC).", "LDA single points on r²SCAN's structures, in the DFT code (11 atoms): 24 s on 16 vCPUs (AMD EPYC)."]}